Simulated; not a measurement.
{"formula": "Na4CaSi2Se6", "space_group": "C2", "property": "relaxed structure and formation energy", "method": {"name": "r²SCAN", "program": "dft", "known_error": "On compounds other than oxides and halides in our tests, it missed measured formation enthalpies by 0.06 eV per atom and volumes by 1.6% on average. Its competing phases and elements may have used any of our builds. Put on one zero, their energies agreed within 0.13 meV per atom in nine of ten, but about one magnetic run in fifty ended in another state."}, "notes": ["A learned potential took the relaxation's first steps, and DFT finished it. No distortion of lower symmetry was looked for, except any that an order of spins or orbitals brings, so the crystal may be unstable against one.", "The hull is built from a list of measured and predicted phases of these elements, in the same method. Most of those were relaxed by a learned potential and then loosely by DFT, which in a few left the potential's cell as it was.", "A label such as Na1 counts that element's sites, in the structure's order.", "The formation energy is relative to bcc Na, fcc Ca, diamond Si and trigonal Se.", "Our list of phases has no other structure of this formula, so none was compared.", "The gap in r²SCAN is typically 20 to 30% too narrow, by our tests."], "structure": {"cell": {"a": 7.834, "b": 12.188, "c": 7.062, "beta": 107.09}, "sites": [["Na", "2a", 0, 0, 0], ["Na", "2a", 0, 0.3082, 0], ["Na", "2a", 0, 0.6439, 0], ["Na", "2b", 0, 0.4691, 0.5], ["Ca", "2b", 0, 0.8257, 0.5], ["Si", "4c", 0.1557, 0.1505, 0.5564], ["Se", "4c", 0.2398, 0.9943, 0.742], ["Se", "4c", 0.2462, 0.6528, 0.7174], ["Se", "4c", 0.2464, 0.8024, 0.2525]], "relaxed_in": "r²SCAN", "before_relaxation": {"source": "a guess, made by putting other elements into another crystal's structure, and relaxing or resizing it with learned potentials", "space_group": "C2", "cell": {"a": 7.795, "b": 12.156, "c": 7.072, "beta": 107.05}, "sites": [["Na", "2a", 0, 0, 0], ["Na", "2a", 0, 0.3118, 0], ["Na", "2a", 0, 0.646, 0], ["Na", "2b", 0, 0.4709, 0.5], ["Ca", "2b", 0, 0.8279, 0.5], ["Si", "4c", 0.1564, 0.1523, 0.5561], ["Se", "4c", 0.2407, 0.9956, 0.7423], ["Se", "4c", 0.2462, 0.6542, 0.7183], ["Se", "4c", 0.2464, 0.8048, 0.2521]]}}, "values": {"formation_energy_eV_per_atom": -1.269, "energy_above_hull_meV_per_atom": 0, "cohesive_energy_eV_per_atom": 3.65, "band_gap_eV": 3.24, "gap_is_direct": false, "least_direct_gap_eV": 3.27, "density_g_per_cm3": 3.41, "volume_Å3_per_atom": 24.79, "magnetic_order": "none", "dimensions_of_bonding": 3, "is_polar": true, "nearest_neighbours_Å": {"Si–Se": 2.28, "Na–Se": 2.93, "Ca–Se": 2.96}, "neighbours": {"Na1 and Na2": "6 Se at 2.98 to 3.27 Å [NaSe₆ octahedron, angles 83 to 104°]", "Na3": "6 Se (2 at 2.93, 2 at 2.94 and 2 at 3.16 Å) [NaSe₆ octahedron, angles 80 to 103°]", "Na4": "6 Se (2 at 3.01, 2 at 3.04 and 2 at 3.06 Å) [NaSe₆ octahedron, angles 77 to 100°]", "Ca": "6 Se (4 at 2.96 and 2 at 2.97 Å) [CaSe₆ octahedron, angles 78 to 98°]", "Si": "3 Se (1 at 2.28 and 2 at 2.29 Å) and 1 Si at 2.33 Å [SiSe₃, with angles of 110, 111 and 113°]", "Se1, Se2 and Se3": "1 Si at 2.28 to 2.29 Å, 4 Na at 2.93 to 3.27 Å and 1 Ca at 2.96 to 2.97 Å"}, "shortest_distances_of_other_pairs_Å": {"Na–Si": 3.48, "Ca–Si": 3.55, "Na–Na": 3.76}, "lowest_mixture_of_other_formulas": [{"formula": "Na4Si2Se5", "space_group": "P-1", "share_of_atoms": 0.846, "formation_energy_eV_per_atom": -1.056, "structure_is_by_analogy": true}, {"formula": "CaSe", "space_group": "Fm-3m", "share_of_atoms": 0.154, "formation_energy_eV_per_atom": -2.324, "structure_is_from": "the Materials Project"}], "energy_above_that_mixture_meV_per_atom": -19}, "notes_on_the_results": {"notes": ["Through their 6 Se, Na1 and Na2 each share edges with 8 Na and 2 Ca, and corners with 2 Na (Na–Se–Na 169 to 175°), 2 Ca and 6 Si. Through its 6 Se, Na3 shares edges with 8 Na, 2 Ca and 2 Si, and corners with 2 Na (Na–Se–Na 178°), 2 Ca and 2 Si. Through its 6 Se, Na4 shares edges with 6 Na, 3 Ca and 2 Si, and corners with 6 Na (Na–Se–Na 169 to 178°) and 2 Si. Through its 6 Se, Ca shares edges with 9 Na and 2 Si, and corners with 6 Na and 2 Si. Through its 3 Se, Si shares edges with 2 Na and 1 Ca, and corners with 8 Na and 1 Ca.", "The relaxed crystal is itself among the listed phases, one built by analogy with a form of Na₄MgSi₂Se₆.", "No moments survive from a start with parallel spins.", "The band gap is indirect, from a point near k = (0.28, 0, 0.34) to the zone-boundary point k = (0, 0, 0.5). At their nearest, the two edges' k-points lie 0.24 Å⁻¹ apart. The least direct gap lies at a point near k = (0.26, 0, 0.32). Here k is in the reciprocal axes of the conventional cell."]}, "run_times": {"relaxation_and_ground_state": ["The learned potential PET-MAD, first guess at the structure, which DFT may not use (13 atoms): 12 s on 4 vCPUs (AMD EPYC).", "r²SCAN single point (13 atoms, 30 k-points, spin-polarised): 32 s on 4 vCPUs (Intel Xeon).", "r²SCAN single point (13 atoms, 150 k-points): 10 s on 16 vCPUs (AMD EPYC).", "r²SCAN relaxation (13 atoms, 30 k-points, 6 steps): 48 s on 4 vCPUs (Intel Xeon).", "r²SCAN single point with band energies (13 atoms, 30 k-points, bands at 77 k-points): 9 s on 16 vCPUs (AMD EPYC).", "r²SCAN single point with band energies, 2 runs (13 atoms, 30 k-points): 15 s (bands at 20 k-points) and 33 s (bands at 30 k-points) on 4 vCPUs.", "Together these used 14 vCPU-minutes."]}}